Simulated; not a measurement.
{"formula": "As", "space_group": "R-3m", "property": "the elastic constants, and the bulk, shear and Young's moduli", "method": {"name": "small strains, starting from the crystal as relaxed in r²SCAN", "program": "VASP 6.6.1", "run_in": "r²SCAN", "as_run": ["VASP strained the relaxed crystal, in r²SCAN."], "by_quantity": ["bulk modulus: r²SCAN, Hill's mean"], "in_general": "The cell is strained slightly along each independent direction, its atoms are relaxed, and the elastic constants are read from the stresses, in the ground state's own method and magnetic order. The moduli are Hill's means for a dense polycrystal at 0 K. They say how a perfect crystal gives at first, and nothing of when it yields or breaks. Our DFT code, VASP or ABINIT gives the forces and stresses, and our own scripts fit the constants to them. Outside our DFT code they also relax the atoms, and they correct VASP's stress for its cutoff."}, "notes": ["VASP strained the relaxed crystal, in r²SCAN."], "caution": "Some of these results are doubtful; see the notes after them.", "structure": {"cell": {"a": 3.589, "c": 15.343}, "sites": [["As", "6c", 0, 0, 0.2113]], "relaxed_in": "r²SCAN", "starting_structure": "a measured one from the Crystallography Open Database"}, "values": {"bulk_modulus_in_GPa": 21, "shear_modulus_in_GPa": 13, "Young's_modulus_in_GPa": 33}, "notes_on_the_results": {"notes": ["Elastic constants in GPa (atoms relaxed under strains of about 1%, x along a and y in the plane of a and b): C₁₁ = 114, C₁₂ = 20.3, C₁₃ = 7.2, C₃₃ = 7.5, C₄₄ = 1.5, C₁₄ = −1.6.", "A polycrystal, by Hill's mean: bulk modulus 20.7 GPa, shear modulus 13.2 GPa, Young's modulus 32.7 GPa, Poisson's ratio 0.24. The crystal is so anisotropic that the mean is only a rough guide, since Reuss's and Voigt's bounds put the bulk modulus between 7.5 and 33.9 GPa and the shear modulus between 3.0 and 23.4 GPa.", "Each strained cell's stress is from a further run on its relaxed atoms, which was restarted until that stress changed by under 0.004 GPa."], "on_the_method": {"caveats": ["Its layers, chains or molecules are all but unbound in this functional, so its volume probably depends on where the relaxation stopped."]}}, "run_times": {"this_calculation": ["The learned potential PET-OMat, finite-difference Hessian to precondition DFT's relaxation, 4 runs (2 atoms): 7 to 9 s each on 4 vCPUs (Intel Xeon), summing to 32 s.", "VASP, r²SCAN relaxation in a fixed cell for the elastic constants, 4 runs (2 atoms, 1,323 k-points, 3 steps): 2.3 to 2.6 min each on 16 vCPUs (AMD EPYC), summing to 10 min.", "VASP, r²SCAN single point for the elastic constants, 4 runs (2 atoms, 1,323 k-points, restarted until its stress was steady): 97 s to 2.1 min each on 16 vCPUs, summing to 7.5 min.", "Together these used 4.7 vCPU-hours."]}}